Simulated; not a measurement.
{"formula": "FeSeO4", "space_group": "Cmcm", "property": "band gap", "method": {"name": "HSE06, without phonons or spin–orbit coupling", "program": "dft", "known_error": "In our tests on 44 magnetic insulators of 3d metals, HSE06 missed the measured gap, mostly an edge of absorption, by 0.7 eV on average, and was usually too wide."}, "notes": ["HSE06's band edges were sought on its k-mesh, at points where the ground state's bands lie at or near their edges, and where its own levels pointed to a narrower gap. So a place that symmetry doesn't fix is usually taken from those bands, and is only rough.", "Excitations within a partly filled d shell can absorb light far below this gap.", "Coordinates of k are in the reciprocal axes of the conventional cell.", "The remaining notes are on the crystal's structure and ground state.", "r²SCAN+U can choose the wrong magnetic order, or give one to a crystal that really has none."], "structure": {"cell": {"a": 5.547, "b": 8.262, "c": 6.613}, "sites": [["Fe", "4a", 0, 0, 0], ["Se", "4c", 0, 0.3512, 0.25], ["O", "8f", 0, 0.2448, 0.0421], ["O", "8g", 0.2455, 0.468, 0.25]], "relaxed_in": "r²SCAN+U (U = 2.5 eV on Fe)", "starting_structure": "a calculated one from the Materials Project"}, "values": {"band_gap_eV": 2.63, "gap_type": "indirect", "valence_top_at": "near k = (0.4, 0, 0)", "conduction_bottom_at": "Γ", "least_direct_gap_eV": 2.74, "least_direct_gap_at": "Γ", "sizes_of_the_largest_moments_within_atomic_spheres_μB": {"Fe": 3.46}}, "ground_state": {"method": "r²SCAN+U", "program": "dft", "energy_above_hull_meV_per_atom": 76, "band_gap_eV": 1.98, "magnetic_order": "antiferromagnetic"}, "run_times": {"this_property": ["HSE06 single point with band energies (12 atoms, 64 k-points, bands at 1 k-point, spin-polarised): 37 s on 16 vCPUs (AMD EPYC)."]}}